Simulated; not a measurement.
{"formula": "Ag5O2(PO4)2", "space_group": "P-1", "property": "effective masses", "method": {"name": "r²SCAN without spin–orbit coupling or phonons, as the bare bands' conductivity masses, averaged over each edge's carriers at 300 K", "program": "The DFT code and BoltzTraP2 26.3.1", "known_error": "Our tests don't cover masses that fail their checks, or that are from a gap under 0.1 eV."}, "notes": ["Carrier masses, by BoltzTraP2 on the DFT code's bands in r²SCAN without spin–orbit coupling, whose gap is 0.09 eV. They are averaged over the carriers in all of a band edge's valleys at 300 K, with one relaxation time. The figures in these notes are only a guide, and aren't given as values.", "Values are capped at 50 mₑ. A heavier mass is only rough, and the interpolation's noise can make it far too light.", "The remaining notes are on the crystal's structure and ground state.", "r²SCAN can choose the wrong magnetic order, or give one to a crystal that really has none."], "caution": "Some of these results are doubtful; see the notes after them.", "values": {"electron_mass_mₑ": null, "hole_mass_mₑ": null}, "structure": {"cell": {"a": 5.294, "b": 5.854, "c": 7.965, "alpha": 98.49, "beta": 92.67, "gamma": 109.11}, "sites": [["Ag", "1a", 0, 0, 0], ["Ag", "2i", 0.0999, 0.2851, 0.6131], ["Ag", "2i", 0.3076, 0.6727, 0.0314], ["P", "2i", 0.4573, 0.1573, 0.2974], ["O", "2i", 0.0353, 0.4168, 0.8522], ["O", "2i", 0.1936, 0.0769, 0.3848], ["O", "2i", 0.323, 0.6469, 0.5797], ["O", "2i", 0.3858, 0.2602, 0.1359], ["O", "2i", 0.4525, 0.0636, 0.7651]], "relaxed_in": "r²SCAN", "starting_structure": "a calculated one from the Open Quantum Materials Database"}, "ground_state": {"method": "r²SCAN", "program": "dft", "energy_above_hull_meV_per_atom": 42, "magnetic_order": "antiferromagnetic"}, "notes_on_the_results": {"notes": ["Electrons: 0.58 mₑ along [011], 4.78 at 17° from the normal to the bc plane and 15.0 at 11° from [1−11], with a harmonic mean of 1.49. Their density-of-states mass, with all bands and valleys, is 2.65 mₑ. At the edge's own wavevector, the next band of its spin lies 0.63 eV higher. Among the states within 0.1 eV of the edge, that vertical distance falls to about 0.42 eV.", "Holes: 0.48 mₑ at 2° from [011], 5.25 at 13° from [110] and 110 at 15° from [1−11], with a harmonic mean of 1.32. Their density-of-states mass, with all bands and valleys, is 4.13 mₑ. At the edge's own wavevector, the next band of its spin lies 0.61 eV lower. Among the states within 0.1 eV of the edge, that vertical distance falls to about 0.19 eV.", "The magnetic cell is twice as large as the crystal's primitive cell. That folds the bands, so the next band can be the same one, brought from another wavevector.", "With a gap under 0.1 eV the masses are unsure, since a slight error in the levels could close it, or change a light mass greatly.", "The remaining notes are on the crystal's structure and ground state.", "In r²SCAN, a gap as narrow as this crystal's is often half the real one, or less."]}, "run_times": {"this_property": ["r²SCAN single point with band energies, 8 runs (34 atoms, 210 k-points, spin-polarised): from 93 s (bands at 64 k-points) to 8.8 min (bands at 151 k-points) on 16 vCPUs (AMD EPYC), summing to 25 min.", "BoltzTraP2, band interpolation and Boltzmann transport (34 atoms, 10 bands, 599 irreducible k-points): 7 s on 4 vCPUs (AMD EPYC).", "Together these used 6.6 vCPU-hours."]}}